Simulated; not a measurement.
{"formula": "MgGa6Sn", "space_group": "P4/mmm", "property": "plasma frequency and Fermi velocity", "method": {"name": "r²SCAN", "program": "The DFT code and BoltzTraP2 26.3.1", "known_error": "In our tests on 28 metals, its plasma frequencies missed the measured ones by 13% in the median and were mostly too high, most of all in the magnets Fe and FeSn, at 1.7 and 2.6 times the measured."}, "notes": ["BoltzTraP2 interpolated the bands from 2040 irreducible k-points. The sums over the Fermi surface are at 300 K, without spin–orbit coupling. The plasma frequency is Drude's, unscreened. All electrons are taken to have one mean free path λ, which isn't calculated. Correlations that make electrons heavier are left out.", "The remaining notes are on the crystal's structure and ground state.", "r²SCAN puts grey tin, the reference for Sn, about 0.1 eV per atom too far below white tin, the metal (against the real difference in Mehl et al., arXiv:2010.07168). So a metal's formation energy can be about 0.1 eV too high for each Sn atom, as our fit to measured intermetallics also finds, with a wide scatter. That changes its energy above the hull only where elemental Sn is a competing phase."], "values": {"plasma_frequency_eV": 9.01, "rms_fermi_velocity_1e5_m_per_s": 12.9, "resistivity_times_mean_free_path_1e-16_ohm_m2": 8.18, "lowest_plasma_frequency_eV": 8.84, "highest_plasma_frequency_eV": 9.09, "resistivity_times_mean_free_path_along_best_axis_1e-16_ohm_m2": 8.15, "resistivity_times_mean_free_path_along_worst_axis_1e-16_ohm_m2": 8.23}, "structure": {"cell": {"a": 4.111, "c": 9.098}, "sites": [["Mg", "1a", 0, 0, 0], ["Ga", "1c", 0.5, 0.5, 0], ["Ga", "1d", 0.5, 0.5, 0.5], ["Ga", "4i", 0, 0.5, 0.2332], ["Sn", "1b", 0, 0, 0.5]], "relaxed_in": "r²SCAN", "starting_structure": "a calculated one from the Alexandria database"}, "ground_state": {"method": "r²SCAN", "program": "dft", "energy_above_hull_meV_per_atom": 154, "magnetic_order": "none"}, "notes_on_the_results": {"notes": ["The plasma frequency is 9.09 eV in the ab plane and 8.84 along c, with a root mean square of 9.01. On their own k-mesh, these sums have 0.36 states per eV and atom at the Fermi level.", "The resistivity times λ is 8.15 × 10⁻¹⁶ Ω m² in the ab plane and 8.23 along c, with a harmonic mean of 8.18."]}, "run_times": {"this_property": ["r²SCAN single point with band energies, 2 runs (8 atoms, 294 k-points): 11 s (bands at 60 k-points) and 13 s (bands at 135 k-points) on 4 vCPUs (AMD EPYC).", "r²SCAN single point with band energies, 7 runs (8 atoms, 294 k-points): from 6 s (bands at 312 k-points) to 25 s (bands at 2,040 k-points) on 16 vCPUs (AMD EPYC), summing to 77 s.", "BoltzTraP2, band interpolation and Boltzmann transport, 5 runs (8 atoms, 8 bands): from 18 s (135 irreducible k-points) to 54 s (2,040 irreducible k-points) on 4 vCPUs (AMD EPYC), summing to 2.2 min.", "Together these used 31 vCPU-minutes."]}}